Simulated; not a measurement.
{"material": "amorphous SiO₂/largely crystalline HfO₂ with an oxide layer of 50% Sr and 50% V", "family": "dipole layers between amorphous silica and largely crystalline hafnia", "design": {"dopant": "V", "codopant": "Sr", "share": 50}, "added_cations_1e14_per_cm2": {"Sr": 3.63, "V": 3.63}, "method": "Learned potentials made this structure. NEP89 quenched the two films, and PET-MAD relaxed them, and then, with every mass set to 25 u, melted the middle of the stack at 5000 K, held it at 3200 K for 4.5 ps, cooled it to 1400 K in 9 ps and then to 100 K, and relaxed it. r²SCAN at 500 eV (PAW, Γ point, dipole correction) then relaxed it for up to 12 steps, towards 0.12 eV/Å. Atoms tagged 0 stayed where the potentials put them, and those tagged 2 moved as one body. The undoped stacks' and crystalline oxides' values were calculated beforehand in the DFT code, with the same PAW files. A threshold shift is the vacuum step of a blank, which is the same stack with a layer of HfO₂, less this stack's.", "check_against_measurements": "This method missed its check: for six elements, differences between mean shifts were 0.32 V off, where 0.25 was allowed and predicting no change gives 0.44. That supports a large change's direction, and not its size. The other quantities are unchecked. Measured with Sr alone, in other stacks: the most negative of five caps of unknown dose (Kirsch et al., Applied Physics Letters, 2008), whose shifts were 0.25 to 0.6 V in size (Sivasubramani et al., VLSI Symposium 2007). No measured shift was compared for V.", "limits": "There is no silicon channel, gate metal or fixed charge, and the layer was put at the interface by hand. The potentials have no explicit long-range electrostatics. PET-MAD's energies favour large dipoles more than r²SCAN's do, so it probably exaggerates differences between layers. The slab's free faces can set its gap. The melt's height is fixed by an assumed volume for each oxide, which the added thickness mostly repeats.", "note": "This is one small glass. Its step scatters from glass to glass by 0.6 to 1.2 V, depending on the layer, so only the mean of many is a prediction. A state's shares are as the DFT code divides it among the atoms, and another division would give other shares.", "zero_of_the_shifts": "The blank only adds HfO₂ to HfO₂, which should shift nothing, yet its vacuum step lies 0.26 ± 0.05 V from that of the stack with no layer, for an unknown cause. So the zero of these shifts is unsure by about that much, and those from the blank were mostly more negative than the measured ones.", "threshold_shift_of_all_cells_V": {"mean": -0.648, "standard_error": 0.08, "cells": 126, "mean_from_the_stack_with_no_layer": -0.387}, "r2SCAN": {"vacuum_step_hafnia_less_silica_eV": 0.386, "slab_gap_eV": 1.957, "highest_filled_state_shares": {"O": 0.95, "Si": 0.0, "Hf": 0.05, "V": 0.0, "Sr": 0.0}, "lowest_empty_state_shares": {"O": 0.24, "Si": 0.01, "Hf": 0.02, "V": 0.73, "Sr": 0.0}, "threshold_shift_V": -1.803, "largest_force_left_eV_per_angstrom": 0.103, "dopants": {"Sr": {"effective_coordination_number": 5.83, "oxygen_bond_angstrom": 2.529, "share_of_its_oxygens_on_Si": 0.62, "share_of_its_oxygens_on_Hf": 0.29}, "V": {"effective_coordination_number": 3.82, "oxygen_bond_angstrom": 1.733, "share_of_its_oxygens_on_Si": 0.29, "share_of_its_oxygens_on_Hf": 0.53}}, "Si_O_Si_bridges": 42, "oxygens_on_one_Si": 12, "O_O_bonds": 0}, "structure_from_the_learned_potentials": {"cell_angstrom": [10.5, 10.5, 30.0], "elements": "O O O O O O Si O O O O O Si Si O O Si O O Si O O Si Si O O O Si O Si Si O O O O O Si O O O Si O O Si Si Si O Si Si Si Si Si O O Si Si O O O O O Si O O Si O O O O O O O Hf O Hf Hf O Hf Hf Hf O Hf O O O O O O O Hf Hf O Hf Hf O O O O Hf O O O Hf O O O O Hf O O O O O Hf O O O Hf Hf Hf O Hf O O O Hf Hf O O O O O O O O O O Hf Hf O O O Hf O O V O Sr O O Sr O O V V V O O O O Sr O O O O Sr", "tags": "1101110100001111010000111111010101100110101000101111100111111001100000012111212122221221212121112122112121121112211121111222212211221222212111221111111111111111111111", "positions_angstrom": [[7.914, 6.307, 11.39], [8.762, 2.53, 16.308], [5.738, 10.232, 6.527], [9.515, 8.641, 14.659], [2.483, 5.296, 13.211], [4.5, 1.407, 10.615], [6.43, 6.566, 7.756], [2.727, 5.406, 10.583], [1.25, 0.537, 7.64], [0.655, 1.933, 5.52], [3.642, 8.702, 6.965], [6.142, 5.999, 9.277], [6.633, 6.932, 10.838], [4.289, 5.842, 10.081], [10.051, 1.32, 9.321], [7.213, 6.652, 19.092], [0.728, 7.141, 8.156], [6.249, 3.112, 11.559], [9.621, 7.134, 5.61], [8.644, 1.46, 8.495], [10.139, 5.967, 7.914], [3.02, 0.403, 5.847], [8.29, 8.866, 15.756], [9.75, 9.528, 13.198], [0.258, 9.112, 11.941], [8.837, 3.367, 11.88], [2.173, 7.566, 12.061], [2.375, 4.421, 11.814], [0.461, 9.756, 5.415], [6.995, 9.886, 11.893], [0.999, 1.764, 8.677], [7.631, 0.906, 11.424], [2.16, 6.698, 7.504], [0.996, 7.688, 9.699], [6.448, 8.628, 10.902], [4.944, 6.432, 7.041], [1.363, 0.512, 6.024], [7.806, 2.537, 9.419], [7.188, 1.557, 18.713], [7.773, 0.113, 8.269], [3.314, 0.59, 9.836], [8.379, 9.39, 6.098], [0.011, 5.89, 12.733], [7.14, 9.61, 7.155], [4.124, 10.233, 6.905], [3.674, 7.267, 7.676], [7.518, 7.447, 16.061], [10.28, 2.947, 6.505], [1.451, 8.575, 10.98], [2.367, 3.531, 17.119], [1.427, 6.608, 13.248], [7.686, 2.505, 11.028], [0.915, 3.7, 11.861], [0.056, 8.493, 7.561], [9.87, 8.713, 6.108], [4.763, 2.994, 10.879], [8.291, 9.239, 12.565], [2.586, 9.778, 10.557], [4.629, 4.17, 9.773], [3.852, 3.317, 16.435], [9.739, 3.905, 14.192], [9.252, 5.818, 6.558], [8.962, 2.128, 7.043], [5.107, 6.412, 11.418], [10.06, 4.291, 12.618], [9.746, 4.379, 5.914], [3.961, 7.389, 9.271], [6.796, 8.162, 7.819], [7.65, 5.815, 6.963], [4.055, 0.388, 8.398], [0.745, 3.134, 7.82], [2.18, 1.775, 9.743], [5.265, 6.664, 23.055], [4.709, 2.346, 18.719], [5.823, 2.793, 17.133], [9.058, 5.703, 19.203], [5.264, 2.78, 24.528], [7.013, 8.222, 20.396], [3.515, 4.076, 24.158], [5.341, 0.336, 19.153], [1.765, 2.78, 24.531], [7.016, 9.327, 24.156], [0.015, 0.297, 22.77], [7.015, 2.826, 22.574], [6.927, 9.55, 18.822], [5.267, 8.032, 24.526], [5.265, 10.472, 24.58], [5.293, 1.514, 20.908], [3.513, 2.825, 22.574], [1.863, 6.004, 19.061], [3.515, 9.326, 24.156], [8.829, 9.403, 20.407], [7.013, 4.076, 24.158], [10.405, 2.84, 20.439], [2.904, 7.71, 18.774], [0.409, 4.647, 19.681], [3.515, 0.298, 22.767], [9.499, 4.941, 17.121], [8.763, 6.662, 23.056], [0.018, 8.076, 22.57], [5.188, 9.366, 20.552], [8.72, 1.625, 20.91], [0.015, 9.324, 24.157], [1.78, 2.05, 20.906], [3.516, 5.548, 22.769], [10.317, 1.642, 18.812], [5.438, 4.078, 20.798], [1.764, 6.662, 23.054], [6.627, 4.095, 18.514], [0.045, 7.119, 18.78], [5.438, 0.611, 17.008], [8.765, 8.031, 24.527], [8.764, 10.473, 24.585], [7.02, 2.874, 20.352], [9.018, 9.517, 17.058], [3.421, 4.825, 19.651], [0.016, 2.824, 22.576], [8.794, 0.119, 18.804], [0.126, 8.402, 20.505], [3.624, 2.918, 20.365], [7.191, 9.971, 15.237], [5.266, 1.413, 23.056], [3.516, 8.075, 22.572], [1.765, 5.222, 24.582], [5.264, 5.222, 24.583], [5.394, 5.544, 19.388], [1.765, 1.412, 23.058], [8.766, 2.781, 24.531], [0.448, 9.822, 18.87], [3.217, 0.055, 19.163], [8.761, 5.222, 24.584], [7.014, 5.548, 22.768], [1.751, 6.935, 20.953], [7.018, 8.077, 22.571], [1.764, 8.03, 24.525], [7.017, 0.3, 22.768], [1.766, 10.471, 24.584], [3.278, 8.613, 20.53], [0.014, 4.076, 24.16], [1.764, 0.418, 16.956], [5.309, 6.894, 20.867], [8.93, 6.901, 20.909], [8.767, 1.413, 23.059], [0.013, 5.548, 22.77], [2.123, 5.115, 17.286], [5.576, 0.272, 15.302], [5.823, 10.214, 12.925], [8.23, 1.762, 14.03], [3.628, 3.371, 12.035], [5.139, 6.321, 17.409], [4.333, 8.309, 13.138], [4.198, 9.958, 14.993], [10.062, 0.49, 13.671], [9.882, 3.711, 16.035], [1.608, 0.69, 18.524], [6.142, 6.263, 16.064], [1.028, 3.106, 16.205], [1.565, 7.376, 14.599], [2.23, 2.604, 18.477], [1.668, 9.53, 21.074], [4.539, 4.186, 14.25], [5.814, 1.99, 14.954], [8.607, 4.112, 20.35], [5.196, 6.592, 14.726], [6.417, 4.552, 15.872], [0.934, 8.523, 16.592]]}, "structure_after_r2SCAN": {"cell_angstrom": [10.5, 10.5, 30.0], "elements": "O O O O O O Si O O O O O Si Si O O Si O O Si O O Si Si O O O Si O Si Si O O O O O Si O O O Si O O Si Si Si O Si Si Si Si Si O O Si Si O O O O O Si O O Si O O O O O O O Hf O Hf Hf O Hf Hf Hf O Hf O O O O O O O Hf Hf O Hf Hf O O O O Hf O O O Hf O O O O Hf O O O O O Hf O O O Hf Hf Hf O Hf O O O Hf Hf O O O O O O O O O O Hf Hf O O O Hf O O V O Sr O O Sr O O V V V O O O O Sr O O O O Sr", "tags": "1101110100001111010000111111010101100110101000101111100111111001100000012111212122221221212121112122112121121112211121111222212211221222212111221111111111111111111111", "positions_angstrom": [[7.911, 6.176, 11.422], [9.184, 2.576, 16.17], [5.738, 10.232, 6.527], [9.836, 8.651, 14.435], [2.573, 5.252, 13.108], [4.562, 1.391, 10.574], [6.43, 6.566, 7.756], [2.782, 5.372, 10.479], [1.25, 0.537, 7.64], [0.655, 1.933, 5.52], [3.642, 8.702, 6.965], [6.142, 5.999, 9.277], [6.668, 6.881, 10.875], [4.34, 5.828, 10.04], [10.052, 1.317, 9.314], [7.734, 6.693, 18.784], [0.728, 7.141, 8.156], [6.265, 3.15, 11.508], [9.621, 7.134, 5.61], [8.644, 1.46, 8.495], [10.139, 5.967, 7.914], [3.02, 0.403, 5.847], [8.668, 8.929, 15.581], [9.964, 9.56, 13.036], [0.435, 9.076, 11.819], [8.874, 3.409, 11.805], [2.357, 7.521, 11.913], [2.425, 4.397, 11.717], [0.461, 9.756, 5.415], [7.126, 9.85, 11.853], [0.999, 1.764, 8.677], [7.641, 0.932, 11.4], [2.16, 6.698, 7.504], [1.035, 7.655, 9.664], [6.556, 8.568, 10.885], [4.944, 6.432, 7.041], [1.363, 0.512, 6.024], [7.801, 2.545, 9.39], [7.69, 1.6, 18.431], [7.773, 0.113, 8.269], [3.347, 0.603, 9.826], [8.379, 9.39, 6.098], [0.143, 5.968, 12.592], [7.14, 9.61, 7.155], [4.124, 10.233, 6.905], [3.674, 7.267, 7.676], [7.916, 7.498, 15.863], [10.28, 2.947, 6.505], [1.606, 8.537, 10.888], [2.846, 3.604, 16.756], [1.594, 6.608, 13.118], [7.706, 2.529, 11.006], [0.94, 3.745, 11.666], [0.056, 8.493, 7.561], [9.87, 8.713, 6.108], [4.797, 2.985, 10.794], [8.501, 9.273, 12.392], [2.685, 9.755, 10.476], [4.676, 4.147, 9.678], [4.326, 3.388, 16.079], [9.964, 3.954, 14.031], [9.252, 5.818, 6.558], [8.962, 2.128, 7.043], [5.134, 6.362, 11.41], [10.136, 4.376, 12.465], [9.746, 4.379, 5.914], [3.961, 7.389, 9.271], [6.796, 8.162, 7.819], [7.65, 5.815, 6.963], [4.055, 0.388, 8.398], [0.745, 3.134, 7.82], [2.195, 1.769, 9.73], [5.822, 6.674, 22.72], [5.207, 2.404, 18.402], [6.299, 2.848, 16.826], [9.588, 5.759, 18.933], [5.821, 2.79, 24.193], [7.531, 8.27, 20.077], [4.072, 4.086, 23.823], [5.862, 0.381, 18.833], [2.322, 2.791, 24.196], [7.573, 9.337, 23.821], [0.572, 0.307, 22.435], [7.572, 2.836, 22.239], [7.463, 9.609, 18.532], [5.824, 8.042, 24.191], [5.822, 10.482, 24.245], [5.837, 1.556, 20.574], [4.07, 2.835, 22.238], [2.405, 6.06, 18.722], [4.072, 9.336, 23.821], [9.351, 9.423, 20.136], [7.57, 4.086, 23.823], [10.953, 2.906, 20.108], [3.418, 7.778, 18.428], [0.944, 4.709, 19.357], [4.072, 0.308, 22.431], [9.974, 5.024, 16.844], [9.32, 6.672, 22.721], [0.575, 8.087, 22.235], [5.709, 9.407, 20.225], [9.281, 1.626, 20.54], [0.572, 9.334, 23.822], [2.32, 2.083, 20.545], [4.073, 5.559, 22.434], [10.85, 1.751, 18.459], [5.972, 4.121, 20.495], [2.321, 6.672, 22.719], [7.134, 4.124, 18.188], [0.575, 7.178, 18.463], [5.959, 0.705, 16.711], [9.322, 8.041, 24.192], [9.321, 10.483, 24.25], [7.552, 2.906, 20.042], [9.488, 9.586, 16.813], [3.953, 4.865, 19.306], [0.573, 2.834, 22.241], [9.322, 0.223, 18.602], [0.669, 8.458, 20.195], [4.16, 2.972, 20.048], [7.585, 10.022, 15.015], [5.823, 1.423, 22.72], [4.073, 8.086, 22.236], [2.322, 5.232, 24.246], [5.821, 5.232, 24.248], [5.931, 5.571, 19.098], [2.322, 1.422, 22.723], [9.323, 2.792, 24.196], [0.946, 9.93, 18.616], [3.72, 0.137, 18.827], [9.318, 5.232, 24.249], [7.57, 5.558, 22.433], [2.311, 6.963, 20.614], [7.575, 8.087, 22.236], [2.321, 8.041, 24.19], [7.574, 0.31, 22.433], [2.323, 10.482, 24.248], [3.816, 8.634, 20.213], [0.571, 4.086, 23.825], [2.22, 0.493, 16.642], [5.832, 6.941, 20.544], [9.482, 6.929, 20.591], [9.324, 1.424, 22.724], [0.57, 5.559, 22.435], [2.606, 5.186, 16.934], [5.913, 0.282, 15.004], [5.975, 10.109, 12.929], [8.584, 1.816, 13.952], [3.656, 3.336, 11.928], [5.592, 6.315, 17.124], [4.323, 8.305, 13.262], [4.479, 9.991, 14.979], [10.335, 0.528, 13.433], [10.31, 3.743, 15.833], [2.13, 0.805, 18.208], [6.584, 6.282, 15.785], [1.479, 3.176, 15.868], [1.888, 7.434, 14.411], [2.733, 2.676, 18.113], [2.225, 9.557, 20.767], [5.022, 4.247, 13.891], [6.157, 1.986, 14.593], [9.144, 4.138, 20.031], [5.594, 6.625, 14.472], [6.892, 4.584, 15.532], [1.351, 8.622, 16.442]]}, "run_times": ["melt and quench of 2 cells with the learned potential PET-MAD, 64 runs (166 atoms): 2,007 to 5,670 s each on 4 vCPUs (AMD EPYC, Intel Xeon).", "r²SCAN relaxation, 128 runs (166 atoms): 115 to 1,144 s each on 16 vCPUs (AMD EPYC, Intel Xeon).", "HSE06 single point, 4 runs (166 atoms): 723 to 1,045 s each on 16 vCPUs (AMD EPYC, Intel Xeon)."]}